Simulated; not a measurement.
{"formula": "NaCeBr4", "space_group": "C2/m", "property": "effective masses", "method": {"name": "r²SCAN+rVV10 without spin–orbit coupling or phonons, as the bare bands' conductivity masses, averaged over each edge's carriers at 300 K", "program": "The DFT code and BoltzTraP2 26.3.1"}, "notes": ["The layers lie in the bc plane.", "A carrier's mass is the harmonic mean over directions.", "The distance to the next band is the least at one k-point, among the states within 0.1 eV of the edge.", "A density-of-states mass is that of one band with both spins which would hold as many carriers.", "The moments are held in their order, which a real crystal may have lost at 300 K. Another order, even of nearly the same energy, can halve or double a heavy mass.", "Values are capped at 50 mₑ. A heavier mass is only rough, and the interpolation's noise can make it far too light.", "Coordinates of k are in the reciprocal axes of the conventional cell.", "The remaining notes are on the crystal's structure and ground state.", "r²SCAN leaves the 4f electron of trivalent Ce at the Fermi level, which can make an insulator a metal. A partly filled 4f shell has several states in r²SCAN, and a calculation can end in one that is up to 0.1 eV per atom above the lowest.", "r²SCAN+rVV10 can choose the wrong magnetic order, or give one to a crystal that really has none."], "caution": "Some of these results are doubtful; see the notes after them.", "structure": {"cell": {"a": 12.645, "b": 4.398, "c": 7.384, "beta": 101.06}, "sites": [["Na", "2a", 0, 0, 0], ["Ce", "2d", 0, 0.5, 0.5], ["Br", "4i", 0.1292, 0, 0.3854], ["Br", "4i", 0.378, 0, 0.1322]], "relaxed_in": "r²SCAN+rVV10", "starting_structure": "a calculated one from the Alexandria database"}, "values": {"electron_mass_mₑ": 25, "electron_masses_by_direction_mₑ": {"along b": 8.4, "at 7° from a": "over 50", "at 7° from the normal to the ab plane": "over 50"}, "electron_mass_within_layers_mₑ": 17, "electron_density_of_states_mass_mₑ": 18, "effective_density_of_conduction_states_at_300_K_per_cm3": 2e+21, "conduction_bottom_at": "zone-boundary point k = (0.5, 0.5, 0)", "distance_to_the_next_conduction_band_of_its_spin_eV": 0.04, "distance_to_the_conduction_bottom_of_the_other_spin_eV": 0.79, "hole_mass_mₑ": "over 50", "hole_masses_by_direction_mₑ": {"along b": "over 50", "along a": "over 50", "normal to the ab plane": "over 50"}, "hole_mass_within_layers_mₑ": "over 50", "hole_density_of_states_mass_mₑ": 22, "effective_density_of_valence_states_at_300_K_per_cm3": 2.6e+21, "valence_top_at": "zone-boundary point k = (0.5, 0.5, −0.5)", "distance_to_the_next_valence_band_of_its_spin_eV": 1.79, "distance_to_the_valence_top_of_the_other_spin_eV": 1.81}, "ground_state": {"method": "r²SCAN+rVV10", "program": "dft", "energy_above_hull_meV_per_atom": 68, "magnetic_order": "ferromagnetic", "kind_of_order_is_decided_in_this_method": false}, "notes_on_the_results": {"notes": ["Electrons, whose edge lies at the zone-boundary point k = (0.5, 0.5, 0): 8.37 mₑ along b, 500 at 7° from a and over 1200 at 7° from the normal to the ab plane, with a harmonic mean of 24.5. Within the layers the mass runs from 8.37 mₑ along b to 1000 along c, with a harmonic mean of 16.6, or 14.3 with the heavier counted as 50. Their density-of-states mass, that of one band with both spins which would hold as many carriers as all their valleys do, is 18.5 mₑ. At the edge's own wavevector, the next band of its spin lies 0.04 eV higher. Among the states within 0.1 eV of the edge, that vertical distance is no smaller. The other spin's edge lies about 0.79 eV higher.", "The valence band comes within 0.02 eV of its top at the zone-boundary point k = (0.5, 0.5, 0) too.", "Holes, whose edge lies at the zone-boundary point k = (0.5, 0.5, −0.5): 54 mₑ along b, 1500 along a and over 100000 normal to the ab plane, with a harmonic mean of 160. Within the layers the mass runs from 54 mₑ along b to 31000 along c, with a harmonic mean of 110. Their band comes within 0.02 eV of that edge at the zone-boundary point k = (0.5, 0.5, 0), where the gap counts as direct. Their density-of-states mass, that of one band with both spins which would hold as many carriers as all their valleys do, is 22.1 mₑ. At the edge's own wavevector, the next band of its spin lies 2.10 eV lower. Among the states within 0.1 eV of the edge, that vertical distance falls to about 1.79 eV. The other spin's edge lies about 1.81 eV lower.", "HSE06 puts the conduction bottom at zone-boundary point k = (1, 0, 0), so the electrons' masses may differ from these.", "The gap of these bands, 1.04 eV, is well under HSE06's, 4.15, so their edges may be other states than the real ones, or have other shapes.", "The conduction band may be cerium's 4f, which r²SCAN misplaces.", "The remaining notes are on the crystal's structure and ground state.", "The magnetic order is undecided, since the lowest states are too close to rank with confidence.", "The magnetic order is in doubt, since the runs that ranked the orders may have filled the orbitals differently.", "Beside the open 4f shell of trivalent Ce, the gap in r²SCAN+rVV10 usually opens at the 4f levels, and one of this size was typically a third of HSE06's in our tests."], "on_the_method": {"known_error": "We have no test on magnets or on bands as narrow as its electrons' and holes', whose masses depend strongly on the functional, and whose real carriers often hop as small polarons."}}, "run_times": {"this_property": ["r²SCAN+rVV10 single point with band energies, 5 runs (6 atoms, 200 k-points, spin-polarised): from 23 s to 69 s (both of those: bands at 320 k-points) on 16 vCPUs, summing to 4.1 min.", "BoltzTraP2, band interpolation and Boltzmann transport (6 atoms, 4 bands, 111 irreducible k-points): 3 s on 4 vCPUs (AMD EPYC).", "Together these used 66 vCPU-minutes."]}}